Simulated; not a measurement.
{"formula": "La5Au2Si2", "space_group": "Cmce", "property": "relaxed structure and formation energy", "method": {"name": "r²SCAN", "program": "our DFT code", "known_error": "On alloys and other crystals with few anions or none in our tests, it missed measured formation enthalpies by 0.05 eV per atom and volumes by 1.5% on average. Its competing phases and elements may have used any of our builds. Put on one zero, their energies agreed within 0.13 meV per atom in nine of ten, but about one magnetic run in fifty ended in another state."}, "notes": ["A learned potential took the relaxation's first steps, and DFT finished it. No distortion of lower symmetry was looked for, except any that an order of spins or orbitals brings, so the crystal may be unstable against one.", "The values with spin–orbit coupling rest on a further run, with no atom moved. All the others leave it out. In our tests on six compounds, our DFT code and VASP differed by 0.01 eV per atom on average in the coupling's effect on the formation energy.", "The hull is built from a list of measured and predicted phases of these elements, in the same method. Most of those were relaxed by a learned potential and then loosely by DFT, which in a few left the potential's cell as it was.", "In our tests the cohesive energies of 22 transition metals missed by 0.4 eV per atom on average, and a compound carries its elements' errors in proportion.", "The states at the Fermi level are averaged over about 0.1 eV.", "A label such as La1 counts that element's sites, in the structure's order.", "The formation energy is relative to double hcp La, fcc Au and diamond Si.", "Our list of phases has no other structure of this formula, so none was compared."], "values": {"formation_energy_eV_per_atom": -0.763, "energy_above_hull_meV_per_atom": 36, "cohesive_energy_eV_per_atom": 4.74, "band_gap_eV": 0.0, "states_at_fermi_level_per_eV_per_atom": 0.86, "unenhanced_sommerfeld_coefficient_mJ_per_K2_per_mol_of_atoms": 2.04, "density_g_per_cm3": 7.43, "volume_Å3_per_atom": 28.41, "magnetic_order": "none", "formation_energy_with_spin_orbit_eV_per_atom": -0.776, "band_gap_with_spin_orbit_eV": 0.0, "states_at_fermi_level_with_spin_orbit_per_eV_per_atom": 0.88, "dimensions_of_bonding": 3, "is_polar": false, "nearest_neighbours_Å": {"Si–Si": 2.56, "La–Au": 3.13, "La–Si": 3.17}, "neighbours": {"La1": "4 Si (2 at 3.23 and 2 at 3.24 Å), 2 Au at 3.25 Å and 8 La (4 at 3.64 and 4 at 3.70 Å)", "La2": "3 Au (1 at 3.13, 1 at 3.19 and 1 at 3.21 Å), 3 Si (1 at 3.17, 1 at 3.21 and 1 at 3.24 Å) and 4 La at 3.64 to 3.94 Å", "Au": "7 La at 3.13 to 3.25 Å", "Si": "1 Si at 2.56 Å and 8 La at 3.17 to 3.24 Å"}, "lowest_mixture_of_other_formulas": [{"formula": "La4Si3", "space_group": "I-43d", "share_of_atoms": 0.518, "formation_energy_eV_per_atom": -0.762, "structure_is_by_analogy": true}, {"formula": "LaAu", "space_group": "Cmcm", "share_of_atoms": 0.37, "formation_energy_eV_per_atom": -0.9, "structure_is_from": "the Materials Project"}, {"formula": "La2Au", "space_group": "Pnma", "share_of_atoms": 0.111, "formation_energy_eV_per_atom": -0.632, "structure_is_from": "the Materials Project"}], "energy_above_that_mixture_meV_per_atom": 36}, "structure": {"cell": {"a": 15.905, "b": 8.036, "c": 8.001}, "sites": [["La", "4a", 0, 0, 0], ["La", "16g", 0.1359, 0.1774, 0.3298], ["Au", "8d", 0.2046, 0, 0], ["Si", "8f", 0, 0.1129, 0.6129]], "relaxed_in": "r²SCAN", "before_relaxation": {"source": "a calculated one from the Alexandria database", "space_group": "Cmce", "cell": {"a": 15.987, "b": 8.007, "c": 7.961}, "sites": [["La", "4a", 0, 0, 0], ["La", "16g", 0.1342, 0.1781, 0.328], ["Au", "8d", 0.2073, 0, 0], ["Si", "8f", 0, 0.1133, 0.6134]]}}, "notes_on_the_results": {"notes": ["The relaxed crystal is itself among the listed phases, one from Alexandria.", "No lower state came from starting with parallel or opposed spins. The relaxation ended with a net 0.26 μB in its cell of 18 atoms, which counts as only a trace, so the final run had no spin."]}, "run_times": {"relaxation_and_ground_state": ["The learned potential PET-MAD, first guess at the structure, which DFT may not use (18 atoms): 14 s on 4 vCPUs (AMD EPYC).", "Our DFT code, r²SCAN single point, 2 runs (18 atoms): 21 s (72 k-points, light settings) and 50 s (3×3×3 k-mesh, spin-polarised) on 4 vCPUs (AMD EPYC).", "Our DFT code, r²SCAN single point, 8 runs (18 atoms): from 16 s to 44 s (both of those: 72 k-points, spin-polarised, light settings) on 16 vCPUs (AMD EPYC), summing to 3.6 min.", "Our DFT code, r²SCAN relaxation, 2 runs (18 atoms, 90 k-points, spin-polarised, 5 steps): 55 to 69 s each on 16 vCPUs (AMD EPYC).", "Our DFT code, r²SCAN single point with band energies (18 atoms, 90 k-points, bands at 100 k-points): 44 s on 16 vCPUs (AMD EPYC).", "Our DFT code, r²SCAN single point with density of states (18 atoms, 36 k-points, 288-point k-mesh for the density of states): 26 s on 16 vCPUs (AMD EPYC).", "Our DFT code, r²SCAN+SOC single point with density of states (18 atoms, 36 k-points, 288-point k-mesh for the density of states): 87 s on 16 vCPUs (AMD EPYC).", "Together these used 2.3 vCPU-hours."]}}